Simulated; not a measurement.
{"material": "amorphous Nd₀.₈Ti₀.₂O₁.₆ on Si", "family": "amorphous insulators on silicon, germanium and other cubic channels", "design": {"channel": "Si", "host": "Nd", "guest": "Ti", "share": 0.2, "nitrogen": 0}, "what": "one cell of amorphous Nd₀.₈Ti₀.₂O₁.₆", "formula": "Nd28Ti7O56", "method": "Quenched from the melt with the learned potential PET-MAD, which also gave the vibrations, and relaxed with its cell in r²SCAN (our DFT code). The gap with vibrations is from one snapshot, so its difference from the gap at rest is noisy. A gap is at Γ. It passes over one filled level for every 20 anions, and up to as many empty ones that are spread over fewer than ten atoms. The optical permittivity is from r²SCAN in VASP.", "check_against_measurements": {"summary": "This method failed its check, against internal photoemission from one group on 12 channels and photoemission from seven groups on silicon. Between channels, a change in the insulator's conduction edge over the channel's valence edge was 0.68 eV off (root mean square), where 0.5 was allowed and predicting no change gives 0.70. A change of insulator was 0.69 eV off for electrons, against 0.64, and 0.87 for holes, against 0.92. Without silica, both were about twice as far off as predicting no change. Against internal photoemission, the conduction edges of insulators other than silica lay 0.5 eV too low on silicon, on average, and 0.5 eV too high on germanium. Barriers for holes were 0.7 eV too high on average, and Al₂O₃'s and HfO₂'s on silicon 0.9 to 2.3 eV too high. Nine of the alloy channels weren't compared, SiGe among them. The channel's gap, which the barrier for electrons subtracts, is unchecked, as are the density, the permittivity and the bonds.", "properties": {}}, "known_limit": "Where our DFT code holds a lanthanide's 4f shell in the core, it uses pslibrary's PAW files with an added f projector. That projector was set by agreement with VASP, so a repeat in VASP isn't wholly independent.", "caveats": ["The learned potential treated Nd as La. DFT has Nd with its 4f shell in the core, so the edges leave out any 4f levels.", "By our own rule, a cell is partly crystallised if its cations' strongest Bragg peak is over half a perfect crystal's. Glassy ones have 0.15 to 0.4 of it, and some lie between.", "The hybrid's gaps of these glasses can miss those of real films by about 2 eV either way. Silica's is 9.9 eV against a measured 8.9 (Afanas'ev and Stesmans, 2000)."], "quench_ps": 14.7, "partly_crystallised": true, "density_g_cm3": 6.349, "optical_permittivity_zz": 4.251, "gap_ev": {"r2scan": 3.678, "hse06": 4.769, "dielectric_dependent_pbe0": 5.389, "dielectric_dependent_pbe0_with_vibrations": 5.108}, "cations": {"Nd": {"anions_around": 6.893, "median_bond_angstrom": 2.43}, "Ti": {"anions_around": 5.143, "median_bond_angstrom": 1.889}}, "largest_force_left_ev_angstrom": 0.032, "structure_from_learned_potential": {"lattice_angstrom": [[11.295, 0.0, 0.0], [0.0, 11.295, 0.0], [0.0, 0.0, 11.295]], "sites_fractional": [["O", 0.3078, 0.2648, 0.4685], ["Nd", 0.9227, 0.0512, 0.6999], ["O", 0.3984, 0.9515, 0.2047], ["O", 0.0208, 0.3794, 0.9646], ["Nd", 0.0103, 0.9047, 0.033], ["Ti", 0.7118, 0.8999, 0.9076], ["O", 0.7391, 0.5464, 0.8047], ["O", 0.215, 0.4498, 0.3056], ["Nd", 0.4008, 0.7949, 0.3658], ["O", 0.1937, 0.7366, 0.344], ["Nd", 0.4163, 0.8673, 0.9876], ["O", 0.4115, 0.6985, 0.1333], ["O", 0.3594, 0.1141, 0.6387], ["O", 0.056, 0.2453, 0.3545], ["O", 0.4727, 0.9495, 0.5149], ["Nd", 0.1061, 0.3385, 0.1502], ["Ti", 0.3916, 0.0923, 0.4752], ["O", 0.8422, 0.8011, 0.9062], ["O", 0.609, 0.7801, 0.3398], ["O", 0.5398, 0.253, 0.7675], ["O", 0.2246, 0.9757, 0.0459], ["Nd", 0.2325, 0.0893, 0.8649], ["Nd", 0.9239, 0.0945, 0.2882], ["O", 0.2852, 0.9039, 0.7953], ["Nd", 0.2122, 0.6255, 0.1732], ["O", 0.0915, 0.3782, 0.5479], ["Nd", 0.87, 0.205, 0.9679], ["O", 0.2721, 0.288, 0.8335], ["O", 0.6791, 0.7048, 0.5909], ["Nd", 0.216, 0.9221, 0.5985], ["O", 0.4125, 0.5856, 0.3934], ["Nd", 0.9393, 0.4509, 0.3889], ["O", 0.2622, 0.1833, 0.1832], ["O", 0.5052, 0.4791, 0.8791], ["Nd", 0.7118, 0.3713, 0.1885], ["O", 0.5511, 0.4816, 0.1107], ["O", 0.4391, 0.0773, 0.9246], ["Nd", 0.5831, 0.0544, 0.1971], ["O", 0.6355, 0.8998, 0.0554], ["O", 0.3775, 0.6783, 0.8959], ["Ti", 0.4418, 0.5755, 0.0234], ["O", 0.2973, 0.7404, 0.583], ["Nd", 0.0807, 0.3864, 0.7687], ["O", 0.7373, 0.0524, 0.8638], ["O", 0.7279, 0.1647, 0.3174], ["O", 0.8685, 0.0418, 0.1014], ["Nd", 0.6135, 0.5632, 0.447], ["Nd", 0.6986, 0.7109, 0.1606], ["O", 0.0894, 0.9661, 0.2351], ["O", 0.7882, 0.9051, 0.676], ["O", 0.543, 0.2346, 0.144], ["Nd", 0.956, 0.5899, 0.9962], ["O", 0.1218, 0.717, 0.9992], ["O", 0.775, 0.5358, 0.0656], ["Nd", 0.5385, 0.051, 0.7343], ["O", 0.0261, 0.5282, 0.1863], ["Ti", 0.6604, 0.2383, 0.4413], ["O", 0.87, 0.9302, 0.4139], ["Nd", 0.3947, 0.3516, 0.2809], ["O", 0.3202, 0.4687, 0.0673], ["O", 0.896, 0.2591, 0.7573], ["O", 0.5993, 0.6614, 0.9719], ["O", 0.9011, 0.7633, 0.1603], ["Nd", 0.2002, 0.6971, 0.7939], ["Nd", 0.3854, 0.3496, 0.6676], ["Ti", 0.1437, 0.2404, 0.4874], ["O", 0.6951, 0.3392, 0.9528], ["Nd", 0.4664, 0.2884, 0.9621], ["O", 0.2703, 0.0215, 0.3971], ["Nd", 0.2193, 0.5695, 0.4915], ["Nd", 0.5399, 0.6526, 0.7492], ["O", 0.5042, 0.1537, 0.3797], ["O", 0.769, 0.5441, 0.3103], ["Nd", 0.8785, 0.7164, 0.6918], ["O", 0.0172, 0.5855, 0.7911], ["O", 0.9884, 0.6222, 0.4845], ["O", 0.5799, 0.3684, 0.3678], ["O", 0.2512, 0.51, 0.6941], ["O", 0.0447, 0.8488, 0.6817], ["Ti", 0.6674, 0.5075, 0.9455], ["O", 0.7726, 0.3506, 0.496], ["O", 0.0974, 0.1231, 0.5904], ["O", 0.0212, 0.0669, 0.8853], ["Nd", 0.6863, 0.8982, 0.5017], ["Nd", 0.7141, 0.3468, 0.7089], ["Nd", 0.9868, 0.7787, 0.3428], ["O", 0.551, 0.473, 0.6277], ["O", 0.5765, 0.8599, 0.8236], ["O", 0.9035, 0.2834, 0.1714], ["O", 0.6656, 0.1446, 0.5753], ["Ti", 0.2452, 0.0248, 0.203]]}, "structure_after_r2scan": {"lattice_angstrom": [[11.223, 0.031, 0.154], [0.031, 10.984, 0.026], [0.154, 0.026, 11.183]], "sites_fractional": [["O", 0.3062, 0.2695, 0.4721], ["Nd", 0.9255, 0.047, 0.7083], ["O", 0.3971, 0.9535, 0.2028], ["O", 0.0245, 0.3793, 0.9679], ["Nd", 0.0121, 0.9062, 0.0293], ["Ti", 0.7161, 0.901, 0.9074], ["O", 0.7483, 0.5392, 0.7966], ["O", 0.203, 0.4485, 0.3081], ["Nd", 0.3935, 0.795, 0.3661], ["O", 0.1911, 0.7356, 0.3353], ["Nd", 0.4174, 0.8671, 0.9855], ["O", 0.4047, 0.7078, 0.1351], ["O", 0.355, 0.1149, 0.645], ["O", 0.0483, 0.2437, 0.3533], ["O", 0.4735, 0.9461, 0.52], ["Nd", 0.1027, 0.3386, 0.1557], ["Ti", 0.3905, 0.0904, 0.4771], ["O", 0.8506, 0.8034, 0.9011], ["O", 0.6019, 0.7722, 0.3432], ["O", 0.5391, 0.2533, 0.7687], ["O", 0.2248, 0.9734, 0.0422], ["Nd", 0.2352, 0.0889, 0.864], ["Nd", 0.9188, 0.0932, 0.2827], ["O", 0.2937, 0.9016, 0.7929], ["Nd", 0.213, 0.6225, 0.1693], ["O", 0.0815, 0.383, 0.5484], ["Nd", 0.8753, 0.2112, 0.9681], ["O", 0.2716, 0.2921, 0.8356], ["O", 0.6826, 0.701, 0.5893], ["Nd", 0.2163, 0.9275, 0.6033], ["O", 0.405, 0.5737, 0.3904], ["Nd", 0.9358, 0.4512, 0.3883], ["O", 0.2558, 0.1857, 0.1794], ["O", 0.5163, 0.4777, 0.8923], ["Nd", 0.7076, 0.3728, 0.1919], ["O", 0.5556, 0.51, 0.1451], ["O", 0.4378, 0.0773, 0.928], ["Nd", 0.5761, 0.0602, 0.1904], ["O", 0.6349, 0.9011, 0.0575], ["O", 0.3827, 0.6754, 0.8958], ["Ti", 0.453, 0.5785, 0.0343], ["O", 0.2927, 0.7436, 0.5695], ["Nd", 0.0819, 0.3875, 0.7693], ["O", 0.7435, 0.057, 0.8611], ["O", 0.7224, 0.1571, 0.3091], ["O", 0.8685, 0.0437, 0.0964], ["Nd", 0.6067, 0.5671, 0.446], ["Nd", 0.6966, 0.7072, 0.1618], ["O", 0.0835, 0.9636, 0.2318], ["O", 0.7914, 0.9036, 0.6693], ["O", 0.5319, 0.249, 0.1456], ["Nd", 0.9606, 0.5938, 0.9983], ["O", 0.129, 0.7167, 0.9988], ["O", 0.78, 0.5327, 0.0649], ["Nd", 0.5342, 0.0488, 0.7342], ["O", 0.0231, 0.535, 0.1911], ["Ti", 0.659, 0.2324, 0.4394], ["O", 0.863, 0.9242, 0.4002], ["Nd", 0.3967, 0.3684, 0.282], ["O", 0.3341, 0.4607, 0.0794], ["O", 0.8987, 0.263, 0.7574], ["O", 0.6079, 0.6633, 0.9719], ["O", 0.898, 0.7614, 0.1496], ["Nd", 0.2077, 0.6957, 0.7932], ["Nd", 0.3865, 0.3482, 0.6635], ["Ti", 0.1386, 0.2439, 0.4851], ["O", 0.6966, 0.3325, 0.9622], ["Nd", 0.4576, 0.2872, 0.9608], ["O", 0.2707, 0.0135, 0.4013], ["Nd", 0.2088, 0.5705, 0.4879], ["Nd", 0.5505, 0.6497, 0.7559], ["O", 0.5034, 0.1496, 0.3778], ["O", 0.7678, 0.5448, 0.3126], ["Nd", 0.8859, 0.7139, 0.6838], ["O", 0.0229, 0.5872, 0.7919], ["O", 0.9829, 0.6287, 0.4877], ["O", 0.58, 0.3673, 0.3759], ["O", 0.2524, 0.5093, 0.6879], ["O", 0.048, 0.8525, 0.6903], ["Ti", 0.68, 0.5025, 0.9416], ["O", 0.7789, 0.3396, 0.4924], ["O", 0.0938, 0.1229, 0.5895], ["O", 0.0279, 0.0695, 0.886], ["Nd", 0.6856, 0.8935, 0.5001], ["Nd", 0.7139, 0.3381, 0.7022], ["Nd", 0.9847, 0.7743, 0.3299], ["O", 0.5515, 0.4733, 0.6302], ["O", 0.58, 0.8603, 0.823], ["O", 0.9003, 0.2883, 0.1743], ["O", 0.6587, 0.1386, 0.5768], ["Ti", 0.242, 0.0236, 0.1996]]}, "run_times": ["r²SCAN and HSE06 on the channel's crystal in our DFT code (8 atoms): 26 s on 16 vCPUs (Intel Xeon).", "melt, quench and vibrations of the glass with PET-MAD, 6 runs (91 atoms): 1,977 to 2,054 s each on 4 vCPUs (AMD EPYC).", "r²SCAN relaxation of the glass in our DFT code, 6 runs (91 atoms): 174 to 1,170 s each on 16 vCPUs (AMD EPYC, Intel Xeon).", "levels of the glass in our DFT code, once with HSE06 and twice with dielectric-dependent PBE0, 6 runs (91 atoms): 289 to 610 s each on 16 vCPUs (AMD EPYC, Intel Xeon).", "melt and quench of the insulator on the channel with PET-MAD, 10 runs (208 atoms): 510 to 1,373 s each on 16 vCPUs (AMD EPYC, Intel Xeon).", "r²SCAN relaxation of the stack in our DFT code, 10 runs (208 atoms): 212 to 313 s each on 16 vCPUs (AMD EPYC, Intel Xeon)."]}